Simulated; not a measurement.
{"property": "how strain changes a hop's barrier", "host": "wurtzite BeO", "formula": "BeO", "defect": "an interstitial S", "symbol": "S_i", "method": "Plane-wave PAW DFT, in a supercell of 224 sites with one k-point away from Γ, Gaussian smearing of 0.01 eV and no symmetry, at 0 K and without vibrations, dispersion or spin–orbit coupling. The starts are the lowest form and the highest saddle of the lowest path for long-range travel that a search with elastic bands had found in r²SCAN, without strain and with an older build. r²SCAN relaxed the atoms to 0.005 eV/Å without strain, and to 0.01 at each strain of the series. The saddle, to twice those forces, came from a minimum-mode search that tested its curvature and order once but not its ends, and was mostly followed by relaxations across that mode and our own Newton steps along it. HSE06 and PBEsol each moved the atoms again, without strain. Each method has its own lattice and elastic constants, and its cutoff's middle is 570 eV in r²SCAN, 510 eV in HSE06 and 510 eV in PBEsol. Each relaxed cell was searched for lower electronic states. A strained one starts from the unstrained structure and magnetic order, so another form may come lower under strain. Dipoles come from the stress less the perfect supercell's, averaged over the defect's own symmetry. Charged formation energies have Kumagai and Oba's correction, with r²SCAN's static permittivity and its slope in the strain. Their dipoles take the band edge's own slope, in place of the program's estimated offset. A barrier is a plain difference of energies.", "known_error": "This kind missed its check against measurements. The main methods missed five measured migration volumes, all small, by 93% of their mean size on average. Only one was in a host with a gap, germanium, where r²SCAN has the right sign but over twice the size. No saddle's anisotropy was checked. A migration volume can depend on the supercell's size, mostly in oxides and Ge. In r²SCAN a larger supercell changed 13 of 77 migration volumes by over 10% and 0.5 Å³, with a median of 19% among those. Ten of them were among the 32 in oxides, and two among the five in Ge.", "definitions": "Strain and stress are positive in tension. The conventional cell's a lies along x and its b in the plane of x and y, and tensors are listed as xx, yy, zz, yz, xz and xy. The elastic dipole is minus the formation energy's slope in the strain, with the atoms' chemical potentials fixed. The relaxation volume is that energy's slope in the pressure, where 1 Å³ is 6.24 meV/GPa. It's the crystal's change of volume at a fixed number of sites. An atom's listed neighbours are only its nearest, and may leave out bonds that are over about a tenth longer. A charged defect's values depend on where its electrons go, and have the Fermi level tied to the valence band's top unless they name the conduction band. Where a strain splits either edge, dipoles and slopes take its mean. The barrier is the saddle's energy over the lowest form's, which needn't lie beside it, and leaves out the defect's formation. The migration dipole is the saddle's less the mean over the lowest form's orientations, and a positive migration volume means that pressure raises the barrier. Under biaxial strain the crystal is a film on the named plane with a free face, and under uniaxial stress a bar along the named direction with free sides, both by linear elasticity. Slopes are for the printed orientation under each equivalent plane or direction. The series takes at each sign the one that lowers the energy most, as if the defect could turn, and does so for the form and the saddle separately, so it gives the easiest copy of this hop, which needn't be enough for long-range travel. The barrier's slopes hold only while a strain splits the lowest form's orientations by less than kT.", "notes": ["In its lowest form the added S has taken a site of O, and the lattice nearby has made room for the O that it ousted.", "This charge needn't be the stable one at a given Fermi level.", "The series changes the barrier by more than the margin at which the search met another form. No such rival was strained, so at the larger strains this needn't be the barrier to travel.", "At a biaxial strain of +2% in r²SCAN, the lowest form may have changed its form, as an atom moved 0.41 Å and its energy is 20 meV lower than the stresses account for."], "host_crystal": {"space_group": "P6_3mc", "a_b_c_Å": {"r²SCAN": [2.691, 2.691, 4.371], "HSE06": [2.684, 2.684, 4.357], "PBEsol": [2.692, 2.692, 4.371]}, "volume_per_atom_Å3": {"r²SCAN": 6.85, "HSE06": 6.8, "PBEsol": 6.86}, "bulk_modulus_GPa": {"r²SCAN": 225, "HSE06": 228, "PBEsol": 217}, "elastic_constants_in_r²SCAN_GPa": {"C11": 462, "C12": 125, "C13": 87, "C33": 501, "C44": 149, "C66": 168}, "band_gap_eV": {"r²SCAN": 8.56, "HSE06": 9.65, "PBEsol": 7.52}, "gap_under_pressure_meV_per_GPa": {"r²SCAN": 49.3, "HSE06": 50.0, "PBEsol": 48.1}}, "lowest_form": {"charge": -2, "net_spin_μB": 0, "structure_in_r²SCAN": {"point_group_within_0.1_Å": "1", "in_words": "One S has 4 Be at 1.94 to 1.95 Å, and lies on a site of O, which in the perfect crystal has 4 neighbours at a mean 1.65 Å. One Be has 1 O at 1.50 Å and 3 O at 1.65 to 1.70 Å, and lies 0.43 Å from a site of Be, which in the perfect crystal has 4 neighbours at a mean 1.65 Å. One O lies between the sites, with 4 Be at 1.50 to 1.63 Å. A site of O, which in the perfect crystal has 4 neighbours at a mean 1.65 Å, is empty, with 1 Be at 1.37 Å, 2 Be at 1.77 to 1.80 Å and 1 Be at 2.06 Å from its middle. In all, the count of empty sites is 1, and that of guests and atoms off their own sites 4. The host's other largest moves are Be by 0.49 Å, O by 0.45 Å, Be by 0.42 Å and Be by 0.35 Å.", "nearest_atoms_Å": ["S 1.20 1.70 0.42", "Be -0.13 -0.45 -1.59", "O -0.98 0.14 -0.51", "O -0.03 -0.81 1.21", "Be -0.43 0.70 0.82", "Be 1.37 -1.43 1.15", "Be -1.47 -1.42 1.13", "Be -2.39 -0.44 -1.02", "Be -1.36 1.59 -1.12", "O 1.26 -1.32 -1.73", "O 0.08 1.10 -2.13", "O -1.44 -1.50 -1.94", "Be 2.80 0.85 1.10", "Be 1.26 3.52 1.09", "Be 1.32 1.79 -1.53"]}, "Bader_charges_and_volumes_in_r²SCAN": "S -1.67 e and 19.7 Å³; Be +1.75 e and 1.4 Å³; O -1.75 e and 9.6 Å³; the perfect host's Be +1.76 e and 1.4 Å³; the perfect host's O -1.76 e and 12.3 Å³", "elastic_dipole_eV": {"r²SCAN": [43.9, 41.7, 48.1, -1.2, -3.0, 0.3], "HSE06": [44.0, 41.9, 48.4, -1.2, -3.0, 0.3], "PBEsol": [41.9, 39.8, 42.3, -1.1, -2.9, -0.3]}, "relaxation_volume_Å3": {"r²SCAN": 31.8, "HSE06": 31.5, "PBEsol": 30.5}, "relaxation_volume_with_the_Fermi_level_at_the_conduction_band_Å3": {"r²SCAN": 16.0, "HSE06": 15.5, "PBEsol": 15.1}}, "saddle": {"charge": -2, "net_spin_μB": 0, "structure_in_r²SCAN": {"point_group_within_0.1_Å": "1", "in_words": "One S lies between the sites, with 4 Be at 1.86 to 2.00 Å. One O lies between the sites, with 4 Be at 1.47 to 1.63 Å. A site of O, which in the perfect crystal has 4 neighbours at a mean 1.65 Å, is empty, with 2 Be at 1.51 to 1.57 Å and 2 Be at 2.08 to 2.10 Å from its middle. The host's other largest moves are O by 0.70 Å, O by 0.53 Å, Be by 0.49 Å and O by 0.48 Å.", "nearest_atoms_Å": ["O 0.14 0.67 0.86", "S -0.21 -0.86 -0.73", "Be 0.08 2.12 0.66", "Be 1.29 -0.41 0.51", "Be -1.26 -0.14 0.63", "Be 0.10 0.27 2.44", "Be 0.02 0.22 -2.23", "Be -1.16 -2.41 -1.59", "O 0.06 2.21 2.33", "O -1.30 -2.83 -0.08", "O -1.42 -0.31 -2.69"]}, "Bader_charges_and_volumes_in_r²SCAN": "S -1.68 e and 18.2 Å³; O -1.74 e and 10.4 Å³", "elastic_dipole_eV": {"r²SCAN": [40.0, 67.3, 38.0, 3.4, -1.0, -5.4], "HSE06": [40.0, 67.4, 38.6, 3.5, -1.0, -5.4], "PBEsol": [38.4, 62.3, 35.1, 3.4, -0.6, -4.5]}, "relaxation_volume_Å3": {"r²SCAN": 34.6, "HSE06": 34.2, "PBEsol": 33.4}, "relaxation_volume_with_the_Fermi_level_at_the_conduction_band_Å3": {"r²SCAN": 18.7, "HSE06": 18.2, "PBEsol": 18.0}}, "hop": {"largest_moves_between_its_ends": "S by (-1.3, -0.1, -0.5) Å, O by (0.1, 0.8, -0.6) Å and O by (0.1, -0.3, -0.8) Å", "barrier_eV": {"r²SCAN": 3.64, "HSE06": 3.59, "PBEsol": 3.34}, "migration_dipole_eV": {"r²SCAN": [-2.8, 24.5, -10.0, 3.4, -1.0, -5.4], "HSE06": [-3.0, 24.4, -9.8, 3.5, -1.0, -5.4], "PBEsol": [-2.5, 21.5, -7.2, 3.4, -0.6, -4.5]}, "migration_volume_Å3": {"r²SCAN": 2.8, "HSE06": 2.7, "PBEsol": 2.9}, "slopes_of_the_barrier": {"meV_per_%_of_biaxial_strain": {"(0 0 1)": {"r²SCAN": -251, "HSE06": -250, "PBEsol": -217}}, "meV_per_%_of_strain_under_uniaxial_stress": {"[1 0 0]": {"r²SCAN": 75, "HSE06": 77, "PBEsol": 70}, "[1 1 0]": {"r²SCAN": -121, "HSE06": -121, "PBEsol": -107}, "[0 1 0]": {"r²SCAN": -239, "HSE06": -238, "PBEsol": -204}}}, "classical_rates_with_an_assumed_prefactor_of_1e13_per_s": {"at_400_°C": {"log10_of_hops_per_s": {"r²SCAN": -14.2, "HSE06": -13.9, "PBEsol": -12.0}, "factor_at_1_GPa_of_pressure": {"r²SCAN": 0.74, "HSE06": 0.75, "PBEsol": 0.73}, "range_of_the_methods_in_decades": 2.3}}}, "agreement_of_the_methods": "Each of the defect's volumes and slopes has 3 methods. Of the 9 that aren't close to zero, they agree on every sign, and their range is a median 6% of the largest size.", "series_in_r²SCAN": {"hydrostatic_pressure": {"volume_change_%": [-1.5, 0.0, 1.5], "pressure_GPa": [3.47, 0.0, -3.27], "lowest_form": {"mean_distance_from_S_to_its_4_nearest_Be_Å": [1.935, 1.944, 1.953]}, "saddle": {"mean_distance_from_S_to_its_4_nearest_Be_Å": [1.921, 1.932, 1.943]}, "barrier_eV": [3.699, 3.639, 3.583]}, "biaxial_strain_on_(0 0 1)": {"strain_%": [-2.0, -1.0, 0.0, 1.0, 2.0], "stress_GPa": [-12.19, -5.82, 0.0, 5.32, 10.16], "volume_change_per_unit_strain": 1.65, "lowest_form": {"mean_distance_from_S_to_its_4_nearest_Be_Å": [1.924, 1.934, 1.944, 1.955, 1.964]}, "saddle": {"mean_distance_from_S_to_its_4_nearest_Be_Å": [1.913, 1.921, 1.932, 1.946, 1.975]}, "barrier_eV": [4.089, 3.882, 3.639, 3.387, 3.197]}, "uniaxial_stress_along_[1 0 0]_unless_another_is_named": {"strain_%": [-1.0, 0.0, 1.0], "stress_GPa": [-4.33, 0.0, 4.08], "volume_change_per_unit_strain": 0.62, "lowest_form": {"direction": ["[0 1 0]", null, "[1 0 0]"], "mean_distance_from_S_to_its_4_nearest_Be_Å": [1.941, 1.944, 1.949]}, "saddle": {"direction": ["[1 0 0]", null, "[0 1 0]"], "mean_distance_from_S_to_its_4_nearest_Be_Å": [1.929, 1.932, 1.935]}, "barrier_eV": [3.571, 3.639, 3.408]}}, "run_times": ["r²SCAN relaxation and search for lower states of the perfect supercell, in the DFT code (224 atoms): 176 s on 8 vCPUs (AMD EPYC).", "r²SCAN relaxation and search for lower states, in the DFT code, 2 runs (225 atoms): 141 to 172 s each on 8 vCPUs (AMD EPYC 9755).", "r²SCAN relaxations and searches for lower states under strain of the perfect supercell, in the DFT code, 4 runs (224 atoms): 192 to 613 s each on 8 vCPUs (AMD EPYC).", "r²SCAN relaxations and searches for lower states under strain, in the DFT code (225 atoms): 1,102 s on 8 vCPUs (AMD EPYC 9755).", "r²SCAN saddle search and search for lower states, in the DFT code (225 atoms): 665 s on 8 vCPUs (AMD EPYC 9755).", "r²SCAN saddle searches and searches for lower states under strain, in the DFT code (225 atoms): 2,392 s on 8 vCPUs (AMD EPYC 9755).", "HSE06 relaxation and search for lower states of the perfect supercell, in the DFT code (224 atoms): 24 s on one H200.", "HSE06 relaxation and search for lower states, in the DFT code (225 atoms): 26 s on one H100.", "HSE06 saddle search and search for lower states, in the DFT code (225 atoms): 23 s on one H100.", "PBEsol relaxation and search for lower states of the perfect supercell, in the DFT code (224 atoms): 72 s on 8 vCPUs (AMD EPYC).", "PBEsol relaxation and search for lower states, in the DFT code (225 atoms): 156 s on 8 vCPUs (AMD EPYC 9755).", "PBEsol saddle search and search for lower states, in the DFT code (225 atoms): 162 s on 8 vCPUs (AMD EPYC 9755)."]}